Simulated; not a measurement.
{"series": "The residual resistivity of NiSi2 (fluorite) with C on sites of Si", "what_changes": "their number", "about": "These values are gathered from the members' own records, and the series may have further members that aren't given here. A pair of members is compared in the methods that have both. The methods disagree on it if two put it in opposite orders, each by more than any stated margin, and it's otherwise too close to tell if one is within that margin. Signs are counted likewise. A percentage is null where the mean size is within the margin. Agreement between methods doesn't show that they're right.", "quantities": [{"quantity": "the residual resistivity, in µΩ·cm", "methods_and_checks": ["The Kubo–Greenwood formula on plane-wave DFT in VASP, with our own extrapolation from an added scattering rate η to none, in three random supercells of about 200 sites, with their atoms at rest after relaxations by a learned potential and then PBEsol. The cells' scatter leaves a value unsure by several per cent or more, in all the methods alike, so close members' order is unsure. We didn't calculate whether a crystal would hold so much disorder. We compared about 680 of our results with about 3 defects for each 100 sites, in PBEsol, with the dilute limit by another method and program, which they needn't match exactly. In hosts with ample carriers, about 530 defects with no spin gave a median of 0.99 times that limit, with four fifths between 0.78 and 1.22 times, and all between 0.3 and 2.5. Another 70 weak scatterers, whose limit is under 5 µΩ·cm, gave 0.8 to 2.3 times, and 34 that were run with spin 0.2 to 1.9. In semimetals and other hosts with few carriers, 46 gave 0.1 to 3.3 times. That leaves out the cases that we call unresolved and ten whose guests lay in another place, and no larger amount was compared. The functionals share these errors, so their spread is no bound on them. This method narrowly passed its lab check on crystals. r²SCAN (or PBEsol, for three with moments) was off by a factor of 1.32 on average, where our limit for passing is 1.35, against the measured residual resistivities of 21 crystals with 2 to 26% of vacancies or solutes. It gave 0.6 to 1.3 times the measured value, but 3.5 times for one nitride whose perfect crystal is unstable. It put in the right order all ten pairs that differ only in amount, and whose measured values differ by over 20%. None had interstitials or exchanged atoms, and none was of NiAl, TiN, Ru, Mo, Rh or Ir."], "members": [{"member": "2.9 for each 100 of all its sites, which is 4% of its Si sites", "note": "In PBEsol and LDA the cells differ so much that the value is over 15% unsure. In r²SCAN and PBEsol a higher range of η moves the value by over 20%.", "r²SCAN": 22.2, "PBEsol": 21.4, "LDA": 20.6}, {"member": "5.8 for each 100 of all its sites, which is 9% of its Si sites", "note": "In r²SCAN, PBEsol and LDA the cells differ so much that the value is over 15% unsure. In the relaxation up to 17 of a cell's atoms on sites moved by over 0.6 Å, so many of its defects may have changed their form, and the name says only how they began.", "r²SCAN": 98.3, "PBEsol": 91.5, "LDA": 89.9}, {"member": "12.1 for each 100 of all its sites, which is 18% of its Si sites", "note": "In the relaxation up to 33% of a cell's atoms on sites moved by over 0.6 Å, so the lattice has partly rebuilt itself, and the name says only how it began. A cell changed its shape by 5%, which a film's surroundings might not allow. A relaxation stopped early, with forces of up to 0.10 eV/Å and pressures of up to 0.3 GPa.", "r²SCAN": 202.0, "PBEsol": 183.0, "LDA": 180.0}], "agreement": {"margin": 2.0, "all methods": {"on_each_member's_sign": {"agree": 3, "disagree": 0}, "on_each_pair's_order": {"agree": 3, "disagree": 0}}, "PBEsol against r²SCAN": {"on_each_member's_sign": {"agree": 3, "disagree": 0}, "on_each_pair's_order": {"agree": 3, "disagree": 0}, "mean_difference": -8.87, "mean_absolute_difference_as_percent_of_the_mean_size": 8.2, "mean_absolute_difference_in_changes_between_members_as_percent_of_their_mean_size": 10.1}, "LDA against r²SCAN": {"on_each_member's_sign": {"agree": 3, "disagree": 0}, "on_each_pair's_order": {"agree": 3, "disagree": 0}, "mean_difference": -10.7, "mean_absolute_difference_as_percent_of_the_mean_size": 9.9, "mean_absolute_difference_in_changes_between_members_as_percent_of_their_mean_size": 11.3}}}]}